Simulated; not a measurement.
{"formula": "Na2CdSnS4", "space_group": "I-4", "property": "relaxed structure and ground state", "method": {"name": "revPBE", "program": "dft", "in_general": "The crystal is relaxed with density functional theory in a plane-wave PAW code, using revPBE, a GGA functional, with spin. DFT starts from a learned potential's guess (PET-MAD or PET-OMat) where that lies near the starting structure, and from the starting structure too where the guess goes far. A few collinear magnetic orders are tried wherever a moment survives, and the relaxation keeps the starting symmetry unless such an order lowers it. All this is at 0 K, for perfectly ordered crystals, without zero-point energy, spin–orbit coupling, a Hubbard U or long-range dispersion forces."}, "values": {"volume_Å3_per_atom": 28.79, "density_g_per_cm3": 2.92, "formation_energy_eV_per_atom": -0.787, "band_gap_eV": 1.99, "least_direct_gap_eV": 1.99, "magnetic_order": "none"}, "structure": {"cell": {"a": 6.472, "c": 11}, "sites": [["Na", "2a", 0, 0, 0], ["Na", "2c", 0, 0.5, 0.25], ["Cd", "2b", 0, 0, 0.5], ["Sn", "2d", 0, 0.5, 0.75], ["S", "8g", 0.2081, 0.2643, 0.6277]], "relaxed_in": "revPBE", "starting_structure": "a calculated one from the Materials Project", "before_relaxation": {"space_group": "C2", "cell": {"a": 9.004, "b": 10.498, "c": 6.467, "beta": 133.8}, "sites": [["Na", "2a", 0, 0, 0], ["Na", "2b", 0, 0.2537, 0.5], ["Cd", "2a", 0, 0.4873, 0], ["Sn", "2b", 0, 0.7374, 0.5], ["S", "4c", 0.2115, 0.6117, 0.4719], ["S", "4c", 0.2296, 0.8597, 0.9403]]}}, "notes_on_the_results": {"notes": ["Relaxed Na₂CdSnS₄: space group I-4, 8 atoms in the primitive cell, 28.79 Å³ per atom, 2.92 g/cm³", "The crystal began in space group C2 with 8 atoms in the primitive cell, and ended within 0.03 Å of this higher symmetry.", "Neighbours: Na1 has 4 S at 2.80 Å [NaS₄ tetrahedron, angles 105 to 120°]. Na2 has 4 S at 2.88 Å [NaS₄ tetrahedron, angles 103 to 124°]. Cd has 4 S at 2.59 Å [CdS₄ tetrahedron, angles 107 to 114°]. Sn has 4 S at 2.44 Å [SnS₄ tetrahedron]. S has 1 Sn at 2.44 Å, 1 Cd at 2.59 Å and 2 Na at 2.80 and 2.88 Å.", "Formation energy: −0.787 eV per atom, from bcc Na (space group Im-3m), hcp Cd (space group P6_3/mmc), grey Sn (space group Fd-3m) and orthorhombic S₈ (space group Fddd).", "Magnetism: no moments survive from a start with parallel spins.", "Band gap (revPBE): 1.99 eV, direct, at Γ."]}, "run_times": {"this_calculation": ["revPBE single point (8 atoms, 48 k-points, spin-polarised): 6 s on 4 vCPUs (AMD EPYC).", "revPBE relaxation, 2 runs (8 atoms): 9 s (36 k-points, 5 steps) and 14 s (48 k-points, 7 steps) on 4 vCPUs (AMD EPYC).", "revPBE relaxation (8 atoms, 180 k-points, 2 steps): 6 s on 16 vCPUs (AMD EPYC).", "revPBE single point with band energies, 2 runs (8 atoms, 36 k-points): 4 s (bands at 5 k-points) and 11 s (bands at 109 k-points) on 4 vCPUs (AMD EPYC).", "Together these used 4.5 vCPU-minutes."]}}